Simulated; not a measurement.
{"formula": "PtTi3N2", "space_group": "P6_3/mmc", "property": "electric field gradients and quadrupole couplings", "method": {"name": "r²SCAN", "program": "dft", "known_error": "In our tests on 74 crystals, 83 quadrupole couplings of various elements lay typically 10% from the measured ones, and within 25% four times in five, though small ones can be far off."}, "notes": ["The gradients are for atoms at rest. Vzz is the tensor's principal value of largest size. A coupling is the size of eQVzz/h, for the isotope's tabulated quadrupole moment Q (Stone, IAEA, INDC(NDS)-0833, 2021). A site's number counts its element's sites in the structure's order.", "Spin–orbit coupling is left out, which can move the gradients at and beside Pt. In our tests it moved some heavy elements' by next to nothing, and Bi's in Bi₂Se₃ by over half."], "caution": "Some of these results are doubtful; see the notes after them.", "structure": {"cell": {"a": 2.992, "c": 18.012}, "sites": [["Pt", "2b", 0, 0, 0.25], ["Ti", "2a", 0, 0, 0], ["Ti", "4f", "1/3", "2/3", 0.1314], ["N", "4f", "1/3", "2/3", 0.5696]], "relaxed_in": "r²SCAN", "starting_structure": "a calculated one, made by putting other elements into a structure from the Materials Project or the Crystallography Open Database and relaxing it with the learned potential PET-OMat"}, "values": {"sites": {"Pt": {"Vzz_1e21_V_per_m2": null}, "Ti1": {"Vzz_1e21_V_per_m2": -0.4, "asymmetry": 0.0, "isotope": "49Ti", "quadrupole_coupling_size_MHz": 2.38, "highest_NQR_line_MHz": 0.51}, "Ti2": {"Vzz_1e21_V_per_m2": 0.15, "asymmetry": 0.0, "isotope": "49Ti", "quadrupole_coupling_size_MHz": 0.881, "highest_NQR_line_MHz": 0.189}, "N": {"Vzz_1e21_V_per_m2": 0.1, "asymmetry": 0.0, "Vzz_axis": "along c", "isotope": "14N", "quadrupole_coupling_size_MHz": 0.05, "highest_NQR_line_MHz": 0.037}}}, "ground_state": {"method": "r²SCAN", "program": "dft", "energy_above_hull_meV_per_atom": 52, "magnetic_order": "none"}, "notes_on_the_results": {"notes": ["In 10²¹ V/m², Vzz comes out as −7.71 (asymmetry 0.00) at Pt. That isn't given as a value, since it's what is left of large parts that cancel, on which our codes have disagreed.", "At N, a coarser mesh of k-points changes the gradient by 5%.", "By Löwdin's projections, N's p orbital along the axis of Vzz holds 1.43 electrons, and the two across it 1.43 each on average. These counts move charge from anions to cations, so they compare only between sites with like neighbours, and to about 0.03 electron. In our tests an imbalance of under 0.2 electron followed the gradient poorly.", "At Ti1 and Ti2, a coarser mesh of k-points may change the gradient by up to a quarter, or by 0.04 × 10²¹ V/m² where it is small."]}, "run_times": {"this_property": ["r²SCAN single point with electric field gradients (12 atoms, 1,764 k-points): 9 s on 16 vCPUs (AMD EPYC).", "r²SCAN single point with electric field gradients (12 atoms, 867 k-points): 13 s on 4 vCPUs (AMD EPYC).", "r²SCAN single point (12 atoms, 867 k-points): 22 s on 4 vCPUs (AMD EPYC).", "Together these used 4.7 vCPU-minutes."]}}